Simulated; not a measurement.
{"series": "Dopants on 3.12% of the In sites of InSb (4.5×10²⁰ cm⁻³)", "what_changes": "the dopant", "about": "These values are gathered from the members' own records, and the series may have further members that aren't given here. A pair of members is compared in the methods that have both. The methods disagree on it if two put it in opposite orders, each by more than any stated margin, and it's otherwise too close to tell if one is within that margin. Signs are counted likewise. A percentage is null where the mean size is within the margin. Agreement between methods doesn't show that they're right.", "quantities": [{"quantity": "free electrons for each dopant, with holes negative", "methods_and_checks": ["Plane-wave PAW calculations in VASP 6.6.1 (our patched build) of ordered supercells with the undoped lattice, on r²SCAN's structures (with rVV10 in a layered host), with no spin–orbit coupling. Our own script unfolds their bands onto the host's."], "agreement": {"margin": 0.15, "all methods": {"on_each_pair's_order": {"agree": 72, "disagree": 0, "too_close_to_tell": 33}}, "TASK against r²SCAN": {"on_each_pair's_order": {"agree": 72, "disagree": 0, "too_close_to_tell": 33}, "mean_difference": 0.0, "mean_absolute_difference_as_percent_of_the_mean_size": 0.0}, "LAK against r²SCAN": {"on_each_pair's_order": {"agree": 72, "disagree": 0, "too_close_to_tell": 33}, "mean_difference": 0.0, "mean_absolute_difference_as_percent_of_the_mean_size": 0.0}, "HSE06 against r²SCAN": {"on_each_pair's_order": {"agree": 63, "disagree": 0, "too_close_to_tell": 28}, "mean_difference": 0.0, "mean_absolute_difference_as_percent_of_the_mean_size": 0.0}}}, {"quantity": "the change in the gap between the host's band edges, at the undoped lattice, in eV", "methods_and_checks": ["Plane-wave PAW calculations in VASP 6.6.1 (our patched build) of ordered supercells with the undoped lattice, on r²SCAN's structures (with rVV10 in a layered host), with no spin–orbit coupling. Our own script unfolds their bands onto the host's. None of these functionals has the carriers' dynamical screening, which narrows a real doped crystal's gap, and only the hybrid has part of their exchange. The gap's narrowing by carriers missed our check: for Si in β-Ga₂O₃ and Zn in GaAs, HSE06 gave only about 12% of that inferred from measurements, and the meta-GGAs about 5%. For 11 isovalent dopants in tetrahedral hosts and In₂O₃, HSE06's change of gap, with the lattice free, always had the measured sign, and a median error of 0.02 eV, or 18% (15 to 34% in the meta-GGAs). It missed our check on the differences between one host's dopants. The array's shape matters. For 147 dopants in two shapes of cell, scaled to one concentration, r²SCAN's change of gap differed by a median of 0.012 eV (28% of it), and for one in ten by over 0.04 eV, or more than its own size. The edges are the host's own, at Γ and at Γ, and each is the mean of any states that the dopant splits, at one k-point of the cell. Its own states, a split-off one or another valley may lie further into the gap."], "agreement": {"margin": 0.01, "all methods": {"on_each_pair's_order": {"agree": 100, "disagree": 0, "too_close_to_tell": 5}}, "TASK against r²SCAN": {"on_each_pair's_order": {"agree": 101, "disagree": 0, "too_close_to_tell": 4}, "mean_difference": -0.0022, "mean_absolute_difference_as_percent_of_the_mean_size": 15.7}, "LAK against r²SCAN": {"on_each_pair's_order": {"agree": 100, "disagree": 0, "too_close_to_tell": 5}, "mean_difference": -0.0118, "mean_absolute_difference_as_percent_of_the_mean_size": 14.8}, "HSE06 against r²SCAN": {"on_each_pair's_order": {"agree": 88, "disagree": 0, "too_close_to_tell": 3}, "mean_difference": -0.01, "mean_absolute_difference_as_percent_of_the_mean_size": 12.4}}}, {"quantity": "the change in the gap once the lattice is free, in eV", "methods_and_checks": ["Plane-wave PAW calculations in VASP 6.6.1 (our patched build) of ordered supercells with the undoped lattice, on r²SCAN's structures (with rVV10 in a layered host), with no spin–orbit coupling. Our own script unfolds their bands onto the host's. None of these functionals has the carriers' dynamical screening, which narrows a real doped crystal's gap, and only the hybrid has part of their exchange. The gap's narrowing by carriers missed our check: for Si in β-Ga₂O₃ and Zn in GaAs, HSE06 gave only about 12% of that inferred from measurements, and the meta-GGAs about 5%. For 11 isovalent dopants in tetrahedral hosts and In₂O₃, HSE06's change of gap, with the lattice free, always had the measured sign, and a median error of 0.02 eV, or 18% (15 to 34% in the meta-GGAs). It missed our check on the differences between one host's dopants. The array's shape matters. For 147 dopants in two shapes of cell, scaled to one concentration, r²SCAN's change of gap differed by a median of 0.012 eV (28% of it), and for one in ten by over 0.04 eV, or more than its own size. The edges are the host's own, at Γ and at Γ, and each is the mean of any states that the dopant splits, at one k-point of the cell. Its own states, a split-off one or another valley may lie further into the gap. To that is added the undoped host's change of gap, in r²SCAN, under the strain that would free the doped cell."], "agreement": {"margin": 0.01, "all methods": {"on_each_pair's_order": {"agree": 83, "disagree": 1, "too_close_to_tell": 7}}, "TASK against r²SCAN": {"on_each_pair's_order": {"agree": 85, "disagree": 0, "too_close_to_tell": 6}, "mean_difference": -0.000357, "mean_absolute_difference_as_percent_of_the_mean_size": 16.5}, "LAK against r²SCAN": {"on_each_pair's_order": {"agree": 87, "disagree": 0, "too_close_to_tell": 4}, "mean_difference": -0.0111, "mean_absolute_difference_as_percent_of_the_mean_size": 16.1}, "HSE06 against r²SCAN": {"on_each_pair's_order": {"agree": 73, "disagree": 0, "too_close_to_tell": 5}, "mean_difference": -0.00915, "mean_absolute_difference_as_percent_of_the_mean_size": 13.7}}}, {"quantity": "the Fermi level's depth into the valence band, in eV", "methods_and_checks": ["Plane-wave PAW calculations in VASP 6.6.1 (our patched build) of ordered supercells with the undoped lattice, on r²SCAN's structures (with rVV10 in a layered host), with no spin–orbit coupling. Our own script unfolds their bands onto the host's. The rise of the absorption edge, or of the Fermi level over the valence edge, missed our check: for 10 donors in oxides and GaN, HSE06's was always above the measured one, by a median of 0.24 eV, or 82%, and the meta-GGAs' by 0.23 to 0.29 eV. It had the right order in 39 of the 41 pairs of one lab's samples that differ by over 0.05 eV. Between two shapes of cell, for 120 donors and acceptors in r²SCAN, the dopant's effect on the Fermi level differed by a median of 0.006 eV (2% of its depth), and for one in ten by over 0.04 eV (9%). Its effect on the mass differed by under 4% of the mass for nine in ten."], "agreement": {"margin": 0.03, "all methods": {"on_each_pair's_order": {"agree": 0, "disagree": 0, "too_close_to_tell": 15}}, "TASK against r²SCAN": {"on_each_pair's_order": {"agree": 0, "disagree": 0, "too_close_to_tell": 15}, "mean_difference": 0.0103, "mean_absolute_difference_as_percent_of_the_mean_size": 5.4}, "LAK against r²SCAN": {"on_each_pair's_order": {"agree": 0, "disagree": 0, "too_close_to_tell": 15}, "mean_difference": -0.00133, "mean_absolute_difference_as_percent_of_the_mean_size": 0.7}, "HSE06 against r²SCAN": {"on_each_pair's_order": {"agree": 0, "disagree": 0, "too_close_to_tell": 10}, "mean_difference": 0.0068, "mean_absolute_difference_as_percent_of_the_mean_size": 3.6}}}, {"quantity": "the holes' optical mass, in free electron masses", "methods_and_checks": ["Plane-wave PAW calculations in VASP 6.6.1 (our patched build) of ordered supercells with the undoped lattice, on r²SCAN's structures (with rVV10 in a layered host), with no spin–orbit coupling. Our own script unfolds their bands onto the host's. The masses missed our check against measured plasma energies: for 10 pairs of host and dopant, HSE06's median error was 32%, and the meta-GGAs' 19 to 34%. In HSE06, Mo in In₂O₃ got no mass, and counts as a miss. P in Ge was within 1%, Sn in In₂O₃ about 10% too light, C in GaAs 45% too heavy, and Nb in SrTiO₃ 65% too light. Two labs' masses for Al in ZnO themselves differ by a factor of 1.8. Between two shapes of cell, for 120 donors and acceptors in r²SCAN, the dopant's effect on the Fermi level differed by a median of 0.006 eV (2% of its depth), and for one in ten by over 0.04 eV (9%). Its effect on the mass differed by under 4% of the mass for nine in ten."], "agreement": {"margin": 0.03, "all methods": {"on_each_pair's_order": {"agree": 5, "disagree": 0, "too_close_to_tell": 10}}, "TASK against r²SCAN": {"on_each_pair's_order": {"agree": 5, "disagree": 0, "too_close_to_tell": 10}, "mean_difference": -0.012, "mean_absolute_difference_as_percent_of_the_mean_size": 3.2}, "LAK against r²SCAN": {"on_each_pair's_order": {"agree": 5, "disagree": 0, "too_close_to_tell": 10}, "mean_difference": 0.00467, "mean_absolute_difference_as_percent_of_the_mean_size": 1.2}, "HSE06 against r²SCAN": {"on_each_pair's_order": {"agree": 4, "disagree": 0, "too_close_to_tell": 6}, "mean_difference": -0.0096, "mean_absolute_difference_as_percent_of_the_mean_size": 2.5}}}, {"quantity": "the holes' optical mass over that of the undoped host's rigid bands with as many, less one, in %"}, {"quantity": "the rise of the vertical absorption edge with holes, at the undoped lattice, in eV", "methods_and_checks": ["Plane-wave PAW calculations in VASP 6.6.1 (our patched build) of ordered supercells with the undoped lattice, on r²SCAN's structures (with rVV10 in a layered host), with no spin–orbit coupling. Our own script unfolds their bands onto the host's. None of these functionals has the carriers' dynamical screening, which narrows a real doped crystal's gap, and only the hybrid has part of their exchange. The rise of the absorption edge, or of the Fermi level over the valence edge, missed our check: for 10 donors in oxides and GaN, HSE06's was always above the measured one, by a median of 0.24 eV, or 82%, and the meta-GGAs' by 0.23 to 0.29 eV. It had the right order in 39 of the 41 pairs of one lab's samples that differ by over 0.05 eV."], "agreement": {"margin": 0.03, "all methods": {"on_each_pair's_order": {"agree": 11, "disagree": 0, "too_close_to_tell": 4}}, "TASK against r²SCAN": {"on_each_pair's_order": {"agree": 11, "disagree": 0, "too_close_to_tell": 4}, "mean_difference": 0.0115, "mean_absolute_difference_as_percent_of_the_mean_size": 3.5}, "LAK against r²SCAN": {"on_each_pair's_order": {"agree": 11, "disagree": 0, "too_close_to_tell": 4}, "mean_difference": -0.024, "mean_absolute_difference_as_percent_of_the_mean_size": 6.0}, "HSE06 against r²SCAN": {"on_each_pair's_order": {"agree": 8, "disagree": 0, "too_close_to_tell": 2}, "mean_difference": -0.0126, "mean_absolute_difference_as_percent_of_the_mean_size": 3.1}}}, {"quantity": "the lattice's mean linear strain over the dopants' density, in Å³", "methods_and_checks": [{"for": ["Be", "B", "C", "Mg", "Al", "Ca", "Sc", "Zn", "Ga", "Y", "Cd", "Hg", "Tl", "Pb"], "about": "r²SCAN in VASP 6.6.1 (our patched build): the stress of an ordered supercell, relaxed at the undoped lattice, over the host's stiffness. Against measured lattices, for 17 dopants in Si, Ge, diamond, GaAs, GaSb and two oxides, the median error in the strain over the dopants' density was 0.25 Å³, or 9%, with every sign right, which passed our check. In those oxides, Nb's in SrTiO₃ was 1% too large, and Sn's in In₂O₃ 37% too small. It has no layered host."}, {"for": ["Si", "Sn"], "about": "r²SCAN in VASP 6.6.1 (our patched build): the stress of an ordered supercell, relaxed at the undoped lattice, over the host's stiffness. Against measured lattices, for 17 dopants in Si, Ge, diamond, GaAs, GaSb and two oxides, the median error in the strain over the dopants' density was 0.25 Å³, or 9%, with every sign right, which passed our check. In those oxides, Nb's in SrTiO₃ was 1% too large, and Sn's in In₂O₃ 37% too small. It has no layered host. "}]}, {"quantity": "the scattering potential for holes, in eV Å³", "methods_and_checks": ["Plane-wave PAW calculations in VASP 6.6.1 (our patched build) of ordered supercells with the undoped lattice, on r²SCAN's structures (with rVV10 in a layered host), with no spin–orbit coupling. Our own script unfolds their bands onto the host's. The array folds host states near the valence edge onto each other, and the dopant's self-consistent potential mixes them. The scattering potential is the root-mean-square matrix element between those that first become nearly level, about 0.25 eV from the edge and 0.48 Å⁻¹ apart, times the cell's volume. Where a second band is nearly level at the same wavevector, the mean includes the element with it too, which may be zero by symmetry. In the Born approximation the rate of scattering between them goes as its square. It isn't a mobility, and says nothing of scattering between other states. It's left out where the dopant mixes them strongly with further levels. It hasn't been checked against measurements."], "agreement": {"margin": 10.0, "all methods": {"on_each_pair's_order": {"agree": 11, "disagree": 0, "too_close_to_tell": 4}}, "TASK against r²SCAN": {"on_each_pair's_order": {"agree": 11, "disagree": 0, "too_close_to_tell": 4}, "mean_difference": 3.0, "mean_absolute_difference_as_percent_of_the_mean_size": 8.1}, "LAK against r²SCAN": {"on_each_pair's_order": {"agree": 12, "disagree": 0, "too_close_to_tell": 3}, "mean_difference": 2.17, "mean_absolute_difference_as_percent_of_the_mean_size": 5.6}, "HSE06 against r²SCAN": {"on_each_pair's_order": {"agree": 7, "disagree": 0, "too_close_to_tell": 3}, "mean_difference": 0.2, "mean_absolute_difference_as_percent_of_the_mean_size": 2.9}}}, {"quantity": "the gap between the cell's own filled and empty bands, at the undoped lattice, in eV"}, {"quantity": "the scattering potential for electrons, in eV Å³", "methods_and_checks": ["Plane-wave PAW calculations in VASP 6.6.1 (our patched build) of ordered supercells with the undoped lattice, on r²SCAN's structures (with rVV10 in a layered host), with no spin–orbit coupling. Our own script unfolds their bands onto the host's. The array folds host states near the conduction edge onto each other, and the dopant's self-consistent potential mixes them. The scattering potential is the root-mean-square matrix element between those that first become nearly level, about 0.74 eV from the edge and 0.83 Å⁻¹ apart, times the cell's volume. Where a second band is nearly level at the same wavevector, the mean includes the element with it too, which may be zero by symmetry. In the Born approximation the rate of scattering between them goes as its square. It isn't a mobility, and says nothing of scattering between other states. It's left out where the dopant mixes them strongly with further levels. It hasn't been checked against measurements."], "agreement": {"margin": 10.0, "all methods": {"on_each_pair's_order": {"agree": 24, "disagree": 1, "too_close_to_tell": 3}}, "r²SCAN against HSE06": {"on_each_pair's_order": {"agree": 26, "disagree": 0, "too_close_to_tell": 2}, "mean_difference": -7.38, "mean_absolute_difference_as_percent_of_the_mean_size": 5.6}, "TASK against HSE06": {"on_each_pair's_order": {"agree": 24, "disagree": 1, "too_close_to_tell": 3}, "mean_difference": 8.62, "mean_absolute_difference_as_percent_of_the_mean_size": 9.9}, "LAK against HSE06": {"on_each_pair's_order": {"agree": 25, "disagree": 0, "too_close_to_tell": 3}, "mean_difference": 2.5, "mean_absolute_difference_as_percent_of_the_mean_size": 7.5}}}, {"quantity": "the Fermi level's depth into the conduction band, in eV", "methods_and_checks": ["Plane-wave PAW calculations in VASP 6.6.1 (our patched build) of ordered supercells with the undoped lattice, on r²SCAN's structures (with rVV10 in a layered host), with no spin–orbit coupling. Our own script unfolds their bands onto the host's. The rise of the absorption edge, or of the Fermi level over the valence edge, missed our check: for 10 donors in oxides and GaN, HSE06's was always above the measured one, by a median of 0.24 eV, or 82%, and the meta-GGAs' by 0.23 to 0.29 eV. It had the right order in 39 of the 41 pairs of one lab's samples that differ by over 0.05 eV. Between two shapes of cell, for 120 donors and acceptors in r²SCAN, the dopant's effect on the Fermi level differed by a median of 0.006 eV (2% of its depth), and for one in ten by over 0.04 eV (9%). Its effect on the mass differed by under 4% of the mass for nine in ten."], "agreement": {"margin": 0.03, "all methods": {"on_each_pair's_order": {"agree": 0, "disagree": 0, "too_close_to_tell": 1}}, "r²SCAN against HSE06": {"on_each_pair's_order": {"agree": 1, "disagree": 0}, "mean_difference": -0.0425, "mean_absolute_difference_as_percent_of_the_mean_size": 4.1}, "TASK against HSE06": {"on_each_pair's_order": {"agree": 0, "disagree": 0, "too_close_to_tell": 1}, "mean_difference": 0.001, "mean_absolute_difference_as_percent_of_the_mean_size": 1.1}, "LAK against HSE06": {"on_each_pair's_order": {"agree": 1, "disagree": 0}, "mean_difference": -0.112, "mean_absolute_difference_as_percent_of_the_mean_size": 10.9}}}, {"quantity": "the electrons' optical mass, in free electron masses", "methods_and_checks": ["Plane-wave PAW calculations in VASP 6.6.1 (our patched build) of ordered supercells with the undoped lattice, on r²SCAN's structures (with rVV10 in a layered host), with no spin–orbit coupling. Our own script unfolds their bands onto the host's. The masses missed our check against measured plasma energies: for 10 pairs of host and dopant, HSE06's median error was 32%, and the meta-GGAs' 19 to 34%. In HSE06, Mo in In₂O₃ got no mass, and counts as a miss. P in Ge was within 1%, Sn in In₂O₃ about 10% too light, C in GaAs 45% too heavy, and Nb in SrTiO₃ 65% too light. Two labs' masses for Al in ZnO themselves differ by a factor of 1.8. Between two shapes of cell, for 120 donors and acceptors in r²SCAN, the dopant's effect on the Fermi level differed by a median of 0.006 eV (2% of its depth), and for one in ten by over 0.04 eV (9%). Its effect on the mass differed by under 4% of the mass for nine in ten."], "agreement": {"margin": 0.01, "all methods": {"on_each_pair's_order": {"agree": 0, "disagree": 0, "too_close_to_tell": 1}}, "r²SCAN against HSE06": {"on_each_pair's_order": {"agree": 0, "disagree": 0, "too_close_to_tell": 1}, "mean_difference": 0.0095, "mean_absolute_difference_as_percent_of_the_mean_size": 5.7}, "TASK against HSE06": {"on_each_pair's_order": {"agree": 0, "disagree": 0, "too_close_to_tell": 1}, "mean_difference": 0.0165, "mean_absolute_difference_as_percent_of_the_mean_size": 9.9}, "LAK against HSE06": {"on_each_pair's_order": {"agree": 0, "disagree": 0, "too_close_to_tell": 1}, "mean_difference": 0.011, "mean_absolute_difference_as_percent_of_the_mean_size": 6.6}}}, {"quantity": "the electrons' optical mass over that of the undoped host's rigid bands with as many, less one, in %"}, {"quantity": "the rise of the vertical absorption edge with electrons, at the undoped lattice, in eV", "methods_and_checks": ["Plane-wave PAW calculations in VASP 6.6.1 (our patched build) of ordered supercells with the undoped lattice, on r²SCAN's structures (with rVV10 in a layered host), with no spin–orbit coupling. Our own script unfolds their bands onto the host's. None of these functionals has the carriers' dynamical screening, which narrows a real doped crystal's gap, and only the hybrid has part of their exchange. The rise of the absorption edge, or of the Fermi level over the valence edge, missed our check: for 10 donors in oxides and GaN, HSE06's was always above the measured one, by a median of 0.24 eV, or 82%, and the meta-GGAs' by 0.23 to 0.29 eV. It had the right order in 39 of the 41 pairs of one lab's samples that differ by over 0.05 eV."], "agreement": {"margin": 0.03, "all methods": {"on_each_pair's_order": {"agree": 0, "disagree": 0, "too_close_to_tell": 1}}, "r²SCAN against HSE06": {"on_each_pair's_order": {"agree": 0, "disagree": 0, "too_close_to_tell": 1}, "mean_difference": -0.0305, "mean_absolute_difference_as_percent_of_the_mean_size": 3.1}, "TASK against HSE06": {"on_each_pair's_order": {"agree": 0, "disagree": 0, "too_close_to_tell": 1}, "mean_difference": 0.0225, "mean_absolute_difference_as_percent_of_the_mean_size": 2.3}, "LAK against HSE06": {"on_each_pair's_order": {"agree": 0, "disagree": 0, "too_close_to_tell": 1}, "mean_difference": -0.112, "mean_absolute_difference_as_percent_of_the_mean_size": 11.6}}}]}